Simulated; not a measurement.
{"formula": "Y3IrPd2In3", "space_group": "P-62m", "property": "plasma frequency and Fermi velocity", "method": {"name": "r²SCAN", "program": "The DFT code and BoltzTraP2 26.3.1", "known_error": "In our tests on 28 metals, its plasma frequencies missed the measured ones by 13% in the median and were mostly too high, most of all in the magnets Fe and FeSn, at 1.7 and 2.6 times the measured."}, "notes": ["BoltzTraP2 interpolated the bands from 228 irreducible k-points. The sums over the Fermi surface are at 300 K, without spin–orbit coupling. The plasma frequency is Drude's, unscreened. All electrons are taken to have one mean free path λ, which isn't calculated. Correlations that make electrons heavier are left out."], "structure": {"cell": {"a": 7.554, "c": 3.958}, "sites": [["Y", "3f", 0.4004, 0, 0], ["Ir", "1a", 0, 0, 0], ["Pd", "2d", "1/3", "2/3", 0.5], ["In", "3g", 0.7439, 0, 0.5]], "relaxed_in": "r²SCAN", "starting_structure": "a calculated one from the Open Quantum Materials Database"}, "values": {"plasma_frequency_eV": 3.82, "rms_fermi_velocity_1e5_m_per_s": 4.15, "resistivity_times_mean_free_path_1e-16_ohm_m2": 15.5, "lowest_plasma_frequency_eV": 3.58, "highest_plasma_frequency_eV": 4.26, "resistivity_times_mean_free_path_along_best_axis_1e-16_ohm_m2": 11.7, "resistivity_times_mean_free_path_along_worst_axis_1e-16_ohm_m2": 18.5}, "ground_state": {"method": "r²SCAN", "program": "dft", "energy_above_hull_meV_per_atom": 24, "magnetic_order": "none"}, "notes_on_the_results": {"notes": ["The plasma frequency is 3.58 eV in the ab plane and 4.26 along c, with a root mean square of 3.82. On their own k-mesh, these sums have 0.70 states per eV and atom at the Fermi level.", "The resistivity times λ is 18.5 × 10⁻¹⁶ Ω m² in the ab plane and 11.7 along c, with a harmonic mean of 15.5."]}, "run_times": {"this_property": ["r²SCAN single point with band energies, 2 runs (9 atoms, 270 k-points): 19 s (bands at 49 k-points) and 31 s (bands at 108 k-points) on 4 vCPUs (AMD EPYC).", "r²SCAN single point with band energies, 3 runs (9 atoms, 270 k-points): from 20 s (bands at 228 k-points) to 29 s (bands at 320 k-points) on 16 vCPUs (AMD EPYC), summing to 75 s.", "BoltzTraP2, band interpolation and Boltzmann transport, 3 runs (9 atoms, 6 bands): from 6 s (49 irreducible k-points) to 8 s (228 irreducible k-points) on 4 vCPUs (AMD EPYC), summing to 20 s.", "Together these used 25 vCPU-minutes."]}}